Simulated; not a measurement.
{"formula": "Au4Bi3Sb", "space_group": "Pm-3m", "property": "orbital make-up of the electronic states", "method": {"name": "r²SCAN+rVV10, with Löwdin's projections of the states", "program": "our DFT code", "known_error": "In our tests on 61 crystals, our DFT code and VASP agreed within 0.05 eV on a centre and 1 point on a share nine times in ten, but another choice of orbitals often changes a share by 10 to 60% of itself, and typically moves a centre by 0.1 eV, or by 0.3 for an early metal's d and 0.7 for a metal's p."}, "notes": ["Our DFT code projects the states on free atoms' orbitals, made orthogonal by Löwdin's method, and our own script averages over energy, so counts and shares are approximate.", "A shell's centre is the mean energy of the middle 80% of its filled states, over all its element's atoms, and its marks are the means around their 10% and 90% points. Its count includes its share of the bonds, so a formally empty shell has one too.", "Energies are from the Fermi level, and states are counted down to −12 eV, or −17 for Bi 6s, Bi 6p, Sb 5s and Sb 5p. A shell may have gaps between its marks, so its centre is a mean and needn't be a level. Weight in a distant band can pull a mark far out, and the centre too.", "Densities of states are of both spins, and are converged to about 5%, except beside narrow peaks and in dips. Those at the Fermi level are averaged over about 0.1 eV, so beside a steep edge they take in its tail.", "The rest of the states lies in shells that aren't named, such as most elements' outer s, or in no orbital, as between the atoms. Most metals' empty p shells aren't projected on, so their neighbours' counts and shares take in part of that weight.", "These states are calculated without spin–orbit coupling, which would split Au 5d, Bi 6p and Sb 5p."], "structure": {"cell": {"a": 5.807}, "sites": [["Au", "1a", 0, 0, 0], ["Au", "3c", 0, 0.5, 0.5], ["Bi", "3d", 0.5, 0, 0], ["Sb", "1b", 0.5, 0.5, 0.5]], "relaxed_in": "r²SCAN+rVV10", "starting_structure": "a calculated one from the Alexandria database"}, "values": {"filled_shells": {"Au 5d": {"electrons_per_atom": 9.6, "centre_eV": -4.76, "lower_mark_eV": -5.7, "upper_mark_eV": -3.6}, "Bi 6s": {"electrons_per_atom": 1.9, "centre_eV": -11.08, "lower_mark_eV": -12.3, "upper_mark_eV": -4.3}, "Bi 6p": {"electrons_per_atom": 3.2, "centre_eV": -3.39, "lower_mark_eV": -6.2, "upper_mark_eV": -0.5}, "Sb 5s": {"electrons_per_atom": 1.9, "centre_eV": -9.26, "lower_mark_eV": -10.3, "upper_mark_eV": -2.7}, "Sb 5p": {"electrons_per_atom": 3.4, "centre_eV": -3.3, "lower_mark_eV": -6.1, "upper_mark_eV": -0.5}}, "states_at_the_fermi_level_per_eV_per_atom": 0.48, "mean_states_per_eV_per_atom_in_ranges_from_the_fermi_level": {"−1.5 to 0 eV": 0.46, "−0.3 to 0 eV": 0.46, "0 to 0.3 eV": 0.47, "0 to 1.5 eV": 0.46}, "shares_at_the_fermi_level_percent": {"Bi 6p": 55, "Sb 5p": 17, "Au 5d": 13, "Bi 6s": 2, "Sb 5s": 1, "the rest": 12}, "states_at_the_fermi_level_per_eV_per_atom_of_its_element": {"Au 5d": 0.12, "Bi 6s": 0.02, "Bi 6p": 0.71, "Sb 5s": 0.029, "Sb 5p": 0.67}}, "ground_state": {"method": "r²SCAN+rVV10", "program": "our DFT code", "energy_above_hull_meV_per_atom": 44, "magnetic_order": "none"}, "notes_on_the_results": {"notes": ["Within 1.5 eV of the Fermi level the density of states, per eV and atom and averaged over about 0.1 eV, is highest (0.51) at −0.70 eV. Within 1.5 eV of the Fermi level it is lowest (0.41) at the upper end of that range."]}, "run_times": {"this_property": ["Our DFT code, r²SCAN+rVV10 single point with density of states (8 atoms, 6×6×6 k-mesh, 12×12×12 k-mesh for the density of states): 30 s on 4 vCPUs (AMD EPYC)."]}}